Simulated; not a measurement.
{"formula": "Ca2Zn(PO4)2·2H2O", "space_group": "P-1", "property": "refractive index and optical absorption", "method": {"name": "r²SCAN by independent particles, moved to HSE06's gap, without excitons, local fields, phonons or spin–orbit coupling", "program": "dft", "known_error": "In our tests on 54 crystals with direct gaps over 1.2 eV, it missed the refractive index measured below the gap by 3% on average, while Abbe numbers were about a quarter too high, and absorption near the edge was often only half the measured."}, "notes": ["The onsets share the error of HSE06's gap. In our tests on 19 crystals other than halides to which it gave over 6 eV, HSE06 missed the measured gap, mostly an edge of absorption, by 0.65 eV on average, and was usually too narrow.", "The remaining notes are on the crystal's structure and ground state.", "The gap in r²SCAN is typically 20 to 30% too narrow, by our tests."], "structure": {"cell": {"a": 5.474, "b": 5.721, "c": 6.75, "alpha": 107.24, "beta": 97.39, "gamma": 108.86}, "sites": [["Ca", "2i", 0.3486, 0.699, 0.2369], ["Zn", "1a", 0, 0, 0], ["H", "2i", 0.0821, 0.1691, 0.6859], ["H", "2i", 0.1458, 0.1255, 0.3969], ["P", "2i", 0.333, 0.6625, 0.7546], ["O", "2i", 0.0707, 0.9501, 0.278], ["O", "2i", 0.1015, 0.657, 0.8674], ["O", "2i", 0.2802, 0.3741, 0.6133], ["O", "2i", 0.3645, 0.8403, 0.6233], ["O", "2i", 0.4107, 0.2565, 0.0678]], "relaxed_in": "r²SCAN", "starting_structure": "a calculated one from the Materials Project"}, "values": {"refractive_index_at_long_wavelengths": 1.66, "electronic_permittivity": 2.76, "refractive_index_at_589_nm": 1.67, "refractive_index_at_589_nm_by_polarisation": {"at 26° from a": 1.66, "at 23° from c": 1.67, "at 36° from b": 1.69}, "birefringence_at_long_wavelengths": 0.028, "birefringence_at_589_nm": 0.029, "abbe_number": 78, "onset_of_direct_absorption_at_1_per_μm_eV": 7.77, "onset_above_band_gap_eV": 0.92, "onset_of_direct_absorption_at_10_per_μm_eV": 8.59, "direct_absorption_at_589_nm_per_μm": 0, "efficiency_of_an_ideal_solar_cell_0.5_μm_thick_by_direct_absorption_percent": 0.0}, "ground_state": {"method": "r²SCAN", "program": "dft", "energy_above_hull_meV_per_atom": 0, "magnetic_order": "none"}, "notes_on_the_results": {"notes": ["Every transition is moved up by 1.23 eV, which makes the least direct gap 7.18 eV, as in HSE06. The band gap in HSE06 is 6.85 eV, and without phonons nothing is absorbed between the two.", "The transition across r²SCAN's least direct gap, at Γ, is forbidden or nearly so: its Kane energy 2|p|²/m is under 0.01 eV. The first transition at that point whose mean Kane energy is 1 eV or more lies 1.15 eV higher.", "Direct absorption that is under 1 per μm, but can still matter in a thick piece, begins at the least direct gap of 7.18 eV.", "Some polarisation reaches 1 per μm at 7.63 eV, and at 8.06 eV all of them do, a spread of 0.43 eV. The first polarisation lies at 26° from b and the last at 28° from c, 81° apart.", "Up to 14 eV, the mean ε₂, smoothed by 0.1 eV, has peaks of 3.2 at 10.8 eV and 3.4 at 12.5 eV."]}, "run_times": {"this_property": ["HSE06 single point with band energies (19 atoms, 36 k-points, bands at 7 k-points): 20 s on 16 vCPUs (Intel Xeon).", "r²SCAN single point with independent-particle optics (19 atoms, 100 k-points, 112 bands, k·p interpolation between the k-points): 29 s on 16 vCPUs (Intel Xeon).", "r²SCAN single point with independent-particle optics (19 atoms, 100 k-points, 1 k-point for the optics, 44 empty bands): 8 s on 16 vCPUs (Intel Xeon).", "Together these used 15 vCPU-minutes."]}}